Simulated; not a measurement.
{"formula": "FeAl6", "space_group": "Cmcm", "property": "vacancy", "of": {"defect": "Fe vacancy", "charge": 0}, "method": {"name": "r²SCAN supercell, relaxed in a fixed cell", "program": "dft", "known_error": "In 25 pure metals the vacancy's energy was 0.3 eV from the measured one on average and up to 1.1 eV off; no alloy or metallic compound was checked, and of magnetic compounds only two oxides, whose O vacancies were 0.3 and 0.9 eV too high."}, "notes": ["It is in a supercell of 56 atoms that repeats every 9.8 Å.", "In the compound the chemical potential of Fe is at most its element's, and wherever it is lower, the vacancy costs less by as much.", "The remaining notes are on the crystal's structure and ground state.", "r²SCAN puts the magnetic metals Cr, Fe and Co too low in energy beside many of their compounds, so one that has been made can seem unstable, most of all where that element is among its competing phases."], "values": {"formation_energy_with_its_atom_put_in_its_element_eV": 2.31, "the_same_with_no_atom_moved_eV": 2.45, "element_as": "ferromagnetic bcc Fe (space group Im-3m)", "change_of_net_moment_muB": 0.0}, "structure": {"cell": {"a": 7.38, "b": 6.408, "c": 8.682}, "sites": [["Fe", "4c", 0, 0.0386, 0.25], ["Al", "8e", 0.1767, 0, 0], ["Al", "8f", 0, 0.3524, 0.0984], ["Al", "8g", 0.1819, 0.7088, 0.25]], "relaxed_in": "r²SCAN", "starting_structure": "a calculated one from the Materials Project"}, "ground_state": {"method": "r²SCAN", "program": "dft", "energy_above_hull_meV_per_atom": 6, "magnetic_order": "none"}, "notes_on_the_results": {"notes": ["Relaxing moves the nearest atoms: 10 Al by under 0.01 Å on average.", "A learned potential (PET-OMat) gave DFT its first guess, and found no other low minimum by pushing the atoms around this vacancy."]}, "run_times": {"this_property": ["The learned potential PET-OMat, relaxations of a supercell with a vacancy (55 atoms, 1 defect position): 33 s on 16 vCPUs (AMD EPYC).", "r²SCAN relaxation in a fixed cell, 2 runs (3×3×3 k-mesh, 5 steps): 22 s (56 atoms) and 23 s (55 atoms) on 16 vCPUs (AMD EPYC).", "r²SCAN single point, 5 runs: from 10 s (14 atoms, 768 k-points) to 91 s (55 atoms, 3×3×3 k-mesh, spin-polarised) on 16 vCPUs (AMD EPYC), summing to 4.3 min.", "r²SCAN single point (14 atoms, 108 k-points): 8 s on 4 vCPUs (AMD EPYC).", "Together these used 91 vCPU-minutes.", "Its runs, timed or not, include those on the perfect crystal, but not any shared ones behind its element's energy."]}}